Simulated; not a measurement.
{"formula": "Sr3Sc2In9", "space_group": "Immm", "property": "plasma frequency and Fermi velocity", "method": {"name": "r²SCAN", "program": "The DFT code and BoltzTraP2 26.3.1", "known_error": "In our tests on 28 metals, its plasma frequencies missed the measured ones by 13% in the median and were mostly too high, most of all in the magnets Fe and FeSn, at 1.7 and 2.6 times the measured."}, "notes": ["BoltzTraP2 interpolated the bands from 662 irreducible k-points. The sums over the Fermi surface are at 300 K, without spin–orbit coupling. The plasma frequency is Drude's, unscreened. All electrons are taken to have one mean free path λ, which isn't calculated. Correlations that make electrons heavier are left out."], "structure": {"cell": {"a": 4.792, "b": 11.042, "c": 14.622}, "sites": [["Sr", "2a", 0, 0, 0], ["Sr", "4i", 0, 0, 0.2978], ["Sc", "4h", 0, 0.1825, 0.5], ["In", "2d", 0.5, 0, 0.5], ["In", "8l", 0, 0.284, 0.1357], ["In", "8l", 0, 0.3632, 0.3398]], "relaxed_in": "r²SCAN", "starting_structure": "a calculated one from the Alexandria database"}, "values": {"plasma_frequency_eV": 2.74, "rms_fermi_velocity_1e5_m_per_s": 4.27, "resistivity_times_mean_free_path_1e-16_ohm_m2": 30.3, "lowest_plasma_frequency_eV": 2.62, "highest_plasma_frequency_eV": 2.91, "resistivity_times_mean_free_path_along_best_axis_1e-16_ohm_m2": 29.3, "resistivity_times_mean_free_path_along_worst_axis_1e-16_ohm_m2": 32.1}, "ground_state": {"method": "r²SCAN", "program": "dft", "energy_above_hull_meV_per_atom": 71, "magnetic_order": "none"}, "notes_on_the_results": {"notes": ["The plasma frequency is 2.91 eV along c, 2.67 along b and 2.62 along a, with a root mean square of 2.74. On their own k-mesh, these sums have 0.43 states per eV and atom at the Fermi level.", "The resistivity times λ is 29.3 × 10⁻¹⁶ Ω m² along c, 29.6 along a and 32.1 along b, with a harmonic mean of 30.3."]}, "run_times": {"this_property": ["r²SCAN single point with band energies, 7 runs (14 atoms, 135 k-points): from 15 s (bands at 54 k-points) to 2.1 min (bands at 320 k-points) on 16 vCPUs, summing to 5.8 min.", "BoltzTraP2, band interpolation and Boltzmann transport, 4 runs (14 atoms, 7 bands): from 2 s (54 irreducible k-points) to 4 s (662 irreducible k-points) on 4 vCPUs (AMD EPYC), summing to 11 s.", "Together these used 94 vCPU-minutes."]}}